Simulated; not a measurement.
{"property": "capture of carriers at a defect's level", "host": "β-Ga₂O₃", "formula": "Ga2O3", "space_group": "C2/m", "defect": "Re on a site of Ga", "symbol": "Re_Ga", "level": "(+4/+3)", "lies_on": "site 1 of Ga's 2 kinds (4 O at a mean 1.84 Å in the crystal)", "method": "Every value is calculated by DFT, and not measured, in our plane-wave PAW DFT code. Each is under its method's name: the screened hybrid HSE06; DD-r²SCAN, which is r²SCAN with a share of 1/ε∞ = 0.265 of unscreened exact exchange; the middle-range hybrid HISS; or plain r²SCAN, whose gap is too narrow. The cell has 170 sites, on r²SCAN's lattice, with one mean-value k-point and smooth cutoffs centred on 510 eV (HSE06 and HISS) and 540 eV (DD-r²SCAN and r²SCAN). Each charge's start came from a search of many sites, shapes and spins in r²SCAN and HSE06. HSE06 relaxed those starts. To find two states that a downhill path joins, one charge's structure is then given the other charge and relaxed. Each method relaxed both states at those spins, and followed each along the line through the minima, with closed shells kept unpolarised. Lower electronic states were searched for at both minima's structures, and not at the other points. The points take a looser SCF tolerance than the default, which moved a test's energy by under 0.2 meV. Where the carrier leaves its orbital on the defect, the difference of the two curves is extended as a straight line. Levels have Kumagai and Oba's correction (Phys. Rev. B 89, 195205), and count from that method's own band edges. The ions beyond the cell are added, as a second vibration that a point charge displaces, to the relaxation energies, Huang–Rhys factors, light, barriers and cross-sections. Cross-sections follow Alkauskas, Yan and Van de Walle (Phys. Rev. B 90, 075202), on each method's anharmonic curves. All take HSE06's electron–phonon coupling with the bands within 26 meV of the edge, uncorrected for the cell's charge, and a point charge's Sommerfeld factor at HSE06's harmonic mean mass. That analysis is by our own code. There is no spin–orbit coupling, dispersion term, vibrational entropy or narrowing of the gap by vibrations.", "lab_check": {"result": "This kind missed most of the marks that were set before it was compared with measurements. Only its levels passed. The figures are HSE06's, mostly for Si, Ge and GaN, and no gate oxide or silicon nitride was checked.", "levels": "Passed in HSE06 and DD-r²SCAN, and missed in the other two. 55 of 57 were found, and missed by 0.13 eV on average (10% of the gap), and by up to 0.67. DD-r²SCAN's missed by 0.13, HISS's by 0.18 and r²SCAN's by 0.28. Differences within a host missed by 0.14 eV, which is 90% of their mean size, though those over 0.2 eV had the right sign in 93% of pairs. The only three in oxides (Ga₂O₃ and ZnO) were all about 0.4 eV too shallow (34 to 71% of their depth). HSE06's gaps of GaN and AlN are 8% too narrow, and the other hybrids' 5 to 16% too wide. Oxides' gaps may be further off.", "relaxation_energies": "Missed. 20 were too large by 0.17 eV on average (53% of the measured mean), as an offset and not a factor, and the other hybrids' were larger still. In GaN about 0.07 eV of that comes from how the measured ones are defined. Changes within a host were good to 28%, and those over 0.1 eV had the right sign in 96% of pairs. Ten phonon energies were 37% too low, largely as they leave out the ions beyond the cell.", "light": "Missed. All 16 energies were too low, by 0.45 eV on average (17%; DD-r²SCAN's missed by 12% and HISS's by 11%) and by up to 1.3 in ZnO, though changes over 0.2 eV within a host all had the right sign. Ten widths in GaN were within 11% on average, but their order was unreliable.", "cross_sections": "Missed badly. 30 of 44 got a value. The 16 that release under three times their relaxation energy were off by a median factor of 10, and by up to 10⁵. The other 14 were off by a median factor of about 6,000, and by up to 10¹⁰ or more, nearly all too low, as were all 7 at attractive centres.", "barriers": "Missed. The cross-sections' own had a value for only 11, which missed by 0.02 eV on average, or as much as their size. Of the 16 classical barriers on the curves, 8 were under 0.1 eV, and the rest were 0.12 to 2.3 eV. So a high barrier or a small cross-section here doesn't show that the real capture is slow."}, "known_error": "A random sample, of 69 levels of 25 defects, was repeated in HSE06 in a cell about twice as large, at one k-point. In gaps over 2 eV the levels moved by 0.3% of the gap on average, the relaxation energies by 1.5% of their mean and the barriers by 5% of theirs. In narrower gaps those were 1.3%, 7% and 27%, the last mostly in a few cases. Cross-sections typically moved under twofold, but at worst by over 10⁵ (in Ge). By the later, fuller set of those repeats, about one in nine distances between the minima, and one in seven Huang–Rhys factors, moved by 10% or more. Searching 26 crossings in all coordinates changed their barriers by about 20% of their mean, and lowered 5 by over 0.1 eV. In a small cell, VASP's HSE06 repeated 172 sums of the two relaxation energies to 0.3% of their mean in the wider gaps, and to 0.5% in the narrower. In one more it ended in another electronic state, and was 55% higher. A barrier that rests on an extended curve is rough. Searching 47 defects again, with three times the random moves, found a state that was over 0.1 eV lower at 5 of their 154 stable charges (3%), all in oxides.", "definitions": "Q is the mass-weighted distance along the straight line from the higher charge's minimum (x = 0) to the lower's (x = 1). A charge's relaxation energy is its energy at the other's structure above its own minimum. Its phonon energy is from the cell's curvature along Q about that minimum, and its Huang–Rhys factor counts the phonons in its relaxation. A barrier on the curves is the least classical energy at which the two states meet, with the carrier at its band's edge. Tunnelling or a crossing off the line can make a real activation energy far lower, and a repulsive centre's field adds to it. Marcus's is (released − λ)²/4λ, for the mean relaxation energy λ, where the two are within twofold. A capture is inverted if it releases more than the final charge's relaxation energy. Light's energies are vertical ones, between the level and that band's edge. They're given where they lie in the gap and both charges keep the carrier on the defect, and don't show that it glows. A width is at half height, for a Gaussian. It takes one vibration along the line for all those in the cell, and so is narrower than they would give wherever soft and stiff ones both take part. A cross-section is for direct capture by many phonons alone, into one final structure, and is the coefficient over √(3kT/m), with the density-of-states mass. It leaves out capture through excited or hydrogen-like states, other vibrations, Auger capture and light, so a real one can be far larger. The carrier is taken to be in its band, though many oxides trap holes by themselves. A host's atom between the sites, with an empty site beside it, has sometimes just swung aside by about 1 Å, with its bonds whole. A small v is a vacancy.", "notes_with_values_in_HSE06_unless_they_name_another_method": ["In this host HSE06 traps a hole with no defect, about 0.24 eV from its band's edge. So a defect binds one only by as much as its level is deeper than that.", "Some of these results are doubtful; see the notes after them."], "band_gap_eV": {"HSE06": 4.21, "DD-r²SCAN": 5.54, "HISS": 5.39, "r²SCAN": 3.02}, "level_above_valence_band_eV": {"HSE06": 1.02, "DD-r²SCAN": 1.47, "HISS": 1.45, "r²SCAN": 0.26}, "distance_between_the_minima_u½Å": {"HSE06": 9.94, "DD-r²SCAN": 9.41, "HISS": 9.7, "r²SCAN": 10.14}, "longest_move_of_an_atom_Å": {"HSE06": 0.63, "DD-r²SCAN": 0.63, "HISS": 0.65, "r²SCAN": 0.63}, "part_of_each_relaxation_energy_from_ions_beyond_the_cell_eV": 0.3, "states": [{"charge": 4, "net_spin_μB": 0, "structure_in_HSE06": "One Re lies 0.53 Å from a 4-fold site of Ga, with 6 O at 1.71 to 2.32 Å. Of the host's other atoms, these have drawn apart: Ga–O from 2.01 to 2.88 Å.", "relaxation_energy_eV": {"HSE06": 1.32, "DD-r²SCAN": 1.35, "HISS": 1.47, "r²SCAN": 1.11}, "phonon_energy_meV": {"HSE06": 21, "DD-r²SCAN": 22, "HISS": 23, "r²SCAN": 20}, "Huang_Rhys_factor": {"HSE06": 51.0, "DD-r²SCAN": 52.0, "HISS": 55.0, "r²SCAN": 45.0}}, {"charge": 3, "net_spin_μB": 1, "structure_in_HSE06": "One Re lies on a 4-fold site of Ga, with 4 O at 1.75 to 1.78 Å.", "relaxation_energy_eV": {"HSE06": 1.64, "DD-r²SCAN": 1.73, "HISS": 1.71, "r²SCAN": 1.55}, "phonon_energy_meV": {"HSE06": 16, "DD-r²SCAN": 17, "HISS": 17, "r²SCAN": 15}, "Huang_Rhys_factor": {"HSE06": 86.0, "DD-r²SCAN": 87.0, "HISS": 86.0, "r²SCAN": 86.0}}], "electron_capture": {"reaction": "Re_Ga(+4) + e⁻ → Re_Ga(+3)", "centre": "attractive", "energy_released_eV": {"HSE06": 3.19, "DD-r²SCAN": 4.07, "HISS": 3.94, "r²SCAN": 2.76}, "barrier_rests_on_an_extended_curve_in": "HSE06 and r²SCAN", "barrier_on_the_curves_eV": {"DD-r²SCAN": "not found, as too few points count", "HISS": "not found, as too few points count"}, "Marcus's_barrier_eV": {"HSE06": 0.49, "DD-r²SCAN": 1.04, "HISS": 0.87, "r²SCAN": 0.39}, "emitted_light_eV": {"HSE06": 1.55, "DD-r²SCAN": 2.34, "HISS": 2.23, "r²SCAN": 1.21}, "its_width_at_0_K_eV": {"HSE06": 0.4, "DD-r²SCAN": 0.41, "HISS": 0.41, "r²SCAN": 0.4}, "absorbed_light_that_frees_the_carrier_eV": {"DD-r²SCAN": 5.42}, "doubts_on_the_cross_section": "With the coupling at Re_Ga(+4) instead, HSE06 gives under 1e-24 cm². An attractive centre often captures much faster through its hydrogen-like states.", "direct_multiphonon_cross_section_at_300_K_cm²": {"HSE06": 1.5e-20, "r²SCAN": 7.8e-18}, "in_HSE06": {"coupling_eV_per_u½Å": 0.03, "coupling_taken_at": "Re_Ga(+3)", "Sommerfeld_factor_at_300_K": 31.0, "coefficient_at_300_K_cm³_per_s": 3.3e-13, "cross_section_cm²": {"150 K": 5.5e-21, "450 K": 7.2e-20}, "its_activation_energy_near_300_K_eV": 0.08}}, "hole_capture": {"reaction": "Re_Ga(+3) + h⁺ → Re_Ga(+4)", "centre": "repulsive", "energy_released_eV": {"HSE06": 1.02, "DD-r²SCAN": 1.47, "HISS": 1.45, "r²SCAN": 0.26}, "barrier_on_the_curves_eV": {"HSE06": 0.05, "DD-r²SCAN": 0.01, "HISS": 0.0}, "Marcus's_barrier_eV": {"HSE06": 0.04, "DD-r²SCAN": 0.0, "HISS": 0.0, "r²SCAN": 0.22}, "emitted_light_eV": {"DD-r²SCAN": 0.13}, "absorbed_light_that_frees_the_carrier_eV": {"HSE06": 2.66, "DD-r²SCAN": 3.2, "HISS": 3.16, "r²SCAN": 1.81}, "doubts_on_the_cross_section": "The coupling along the line is very weak, as it is where symmetry forbids it, so other vibrations, or a band just past the edge, may carry the capture. A point charge overstates the repulsion of so heavy or weakly screened a carrier.", "direct_multiphonon_cross_section_at_300_K_cm²": {"HSE06": "under 1e-24", "DD-r²SCAN": "under 1e-24", "HISS": "under 1e-24", "r²SCAN": "under 1e-24"}, "in_HSE06": {"coupling_eV_per_u½Å": 0.001, "coupling_taken_at": "Re_Ga(+4)", "Sommerfeld_factor_at_300_K": 1.7e-12}}, "agreement_between_methods": {"the_level_lies": {"in the gap's lower half": "HSE06, DD-r²SCAN, HISS and r²SCAN"}, "the_lower_barrier_on_the_curves_is": {"the hole's": "HSE06 and r²SCAN"}, "the_electron's_capture_is": {"inverted": "HSE06, DD-r²SCAN, HISS and r²SCAN"}, "the_hole's_capture_is": {"not inverted": "HSE06, HISS and r²SCAN", "inverted": "DD-r²SCAN"}, "range_of_λ_among_the_hybrids_as_percent_of_its_mean": 7}, "atoms_in_HSE06": {"orbital_that_takes_the_carrier": "By Löwdin's projections at x = 0.5 and one k-point, which can make like atoms differ, it has 54% on Re1 (mostly d), 15% on O2 (mostly p) and 12% on O1 (mostly p), and 0% on the half of the atoms that is furthest from the defect.", "bonds_and_near_distances_that_change_most_Å_from_+4_to_+3": ["O5–Re1 2.294 → 3.463", "O6–Re1 2.319 → 3.235", "Ga4–O5 2.882 → 2.100", "Ga3–O1 2.569 → 2.182", "O1–Ga2 2.498 → 2.274", "O1–Ga1 2.475 → 2.258"], "columns": "atom | place at x = 0, in Å from the defect's middle | move to x = 1, in Å | moments at x = 0 and 1, in μB | Bader charges likewise", "nearest_atoms": ["Re1 | 0.00 0.00 0.00 | -0.58 0.00 -0.17 | 0.00 0.67 | 3.12 2.81", "O1 | -1.40 0.00 0.99 | -0.38 0.00 0.15 | 0.00 0.05 | -0.94 -1.10", "O2 | -0.69 0.00 -1.57 | -0.28 0.00 -0.30 | 0.00 0.07 | -0.94 -1.07", "O3 | 0.48 -1.72 0.13 | -0.15 0.21 -0.04 | 0.00 0.06 | -1.10 -1.07", "O4 | 0.47 1.72 0.14 | -0.15 -0.22 -0.04 | 0.00 0.06 | -1.10 -1.07", "O5 | 1.67 0.00 1.58 | 0.56 0.00 0.28 | 0.00 0.00 | -1.31 -1.34", "O6 | 2.21 0.00 -0.69 | 0.40 0.00 0.04 | 0.00 0.00 | -1.31 -1.33", "Ga1 | -2.07 -1.63 2.73 | 0.04 0.04 -0.01 | 0.00 0.00 | 2.04 2.05", "Ga2 | -2.07 1.66 2.73 | 0.04 -0.04 -0.01 | 0.00 0.00 | 2.04 2.05", "Ga3 | -3.91 0.00 0.46 | 0.05 0.00 0.05 | 0.00 0.01 | 2.04 2.05", "Ga4 | 4.36 -0.01 2.60 | -0.17 0.00 0.00 | 0.00 0.00 | 2.03 2.05"]}, "curves_in_HSE06": {"columns": "x | Q in u½Å | the cell's energy in eV above its own minimum, of Re_Ga(+4) | of Re_Ga(+3). Brackets mark a point that the curve leaves out, as one charge's electrons are changing their state there or before it, and a dash one that wasn't obtained.", "points": ["-0.49 | -4.87 | 2.677 | –", "-0.39 | -3.90 | 1.456 | –", "-0.28 | -2.81 | 0.629 | –", "-0.21 | -2.04 | 0.294 | (1.916)", "0.00 | 0.00 | 0.000 | 1.339", "0.17 | 1.66 | 0.108 | 1.008", "0.33 | 3.31 | 0.325 | 0.737", "0.50 | 4.97 | 0.544 | 0.480", "0.67 | 6.63 | 0.717 | 0.247", "0.83 | 8.28 | 0.856 | 0.072", "1.00 | 9.94 | 1.024 | 0.000", "1.24 | 12.36 | 1.539 | 0.225", "1.38 | 13.73 | 2.135 | 0.652", "1.52 | 15.14 | 3.136 | 1.468", "1.65 | 16.39 | 4.518 | 2.682"]}, "host_crystal": {"primitive_cell_Å": ["0.0000 3.0398 0.0000", "-1.3888 0.0000 5.6410", "6.1283 -1.5199 0.0022"], "supercell_matrix": [[-2, -2, -1], [-4, 1, 0], [1, -1, -2]], "nearest_image_Å": 12.6, "means_over_directions_in_r²SCAN": {"optical_permittivity": 3.78, "static_permittivity": 11.0, "mean_longitudinal_optical_phonon_meV": 80}, "masses_of_one_band_and_valley_in_HSE06": {"electron": {"density_of_states": 0.27, "harmonic_mean": 0.27}, "hole": {"density_of_states": 3.7, "harmonic_mean": 3.6}}}, "notes_on_the_results": {"notes_with_values_in_HSE06_unless_they_name_another_method": ["This Re_Ga(+3) lies 0.46 eV above the lowest that was found at that charge, which lies on site 2 of Ga's 2 kinds (6 O at a mean 2.00 Å in the crystal). The level between the two charges' lowest states, which needs a change of site, is at 0.56 eV from the valence band's edge.", "In HSE06, DD-r²SCAN, HISS and r²SCAN an atom moves by over 0.6 Å, so one straight vibration describes the change only roughly."]}, "run_times": ["HSE06 relaxation and search for lower electronic states in our DFT code, 4 runs (170 atoms): 24 to 37 s each on one H100.", "HSE06 in our DFT code: both charges' relaxations, the points of both curves, and the searches for lower electronic states (170 atoms): 230 s on one H100.", "HSE06 relaxation of the perfect supercell, and band edges in the primitive cell, in our DFT code (170 atoms): 19 s on one H200.", "HSE06 electron–phonon couplings with the band edges in our DFT code (170 atoms): 158 s on one H100.", "DD-r²SCAN in our DFT code: both charges' relaxations, the points of both curves, and the searches for lower electronic states (170 atoms): 300 s on one H100.", "DD-r²SCAN relaxation of the perfect supercell, and band edges in the primitive cell, in our DFT code (170 atoms): 17 s on one H200.", "HISS in our DFT code: both charges' relaxations, the points of both curves, and the searches for lower electronic states (170 atoms): 305 s on one H100.", "HISS relaxation of the perfect supercell, and band edges in the primitive cell, in our DFT code (170 atoms): 51 s on one H200.", "r²SCAN in our DFT code: both charges' relaxations, the points of both curves, and the searches for lower electronic states (170 atoms): 1,165 s on 32 vCPUs (Intel Xeon 6975P-C).", "r²SCAN relaxation of the perfect supercell, and band edges in the primitive cell, in our DFT code (170 atoms): 20 s on 32 vCPUs (AMD EPYC)."]}